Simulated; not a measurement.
{"step": "Al(CH3CH(CH2)CH3)* + H* → Al* + CH3CH(CH3)CH3*", "abbreviations": {"CH3CH(CH2)CH3": "isobutyl, C4H9"}, "face": "θ-CuAl₂(101)", "about": "Part of a network of reactions for the thermal atomic layer deposition of CuAl2 on itself. The slab was cut from the crystal at rev-vdW-DF2's lattice (a = 6.044, c = 4.870 Å), and is 6.3 Å thick, with its lowest 42% of atoms held and Al and Cu outermost. In rev-vdW-DF2 its surface energy is 20% above that of the lowest face that was tried, (001), at chemical potentials midway between those of the film's equilibria with its two neighbouring solids. In rev-vdW-DF2's tests of this slab with Cl, CO and an adatom, a finer k-mesh than the energies' moved an energy of adsorption by up to 0.03 eV (2.5%), a wider cell (where the site was the same) by 0.01 eV (1.1%), and more held layers by 0.11 eV (10.4%), where the percentages are of those energies' mean size. By rev-vdW-DF2's static energies this ending would take up more Al even at the film's Al-poor limit, so a lone fragment here binds to a face that would probably be partly covered. The film is taken to be this form of the crystal, though it may grow in another, or be amorphous.", "method": "Plane-wave PAW DFT in our DFT code. rev-vdW-DF2 made the structures and vibrations, from starts that learned potentials proposed, and r²SCAN+rVV10, optB88-vdW and RPBE are single points on those structures. optB88-vdW is close kin to rev-vdW-DF2, so their agreement shows little, and RPBE has no dispersion, so it binds large fragments too weakly. A star marks what is adsorbed. Each fragment is alone in its cell on a clean face, where a film that grows is crowded and rough. Energies are electronic, with no zero-point energy unless they say so. The slab is Al48Cu24, with its lowest 30 atoms held, in a cell of 1.41 nm² by 25 Å, with a dipole correction. Its k-mesh is 2×2 shifted for structures and 3×3 shifted for energies, which are extrapolated from a Gaussian smearing of 0.2 eV. Each energy had a search for lower electronic states. rev-vdW-DF2's also tested for a magnet, and the other methods have spin only where it found one. Wavenumbers are with the slab held still, so by the reduced mass the stretch of a bond to one of its atoms is too low, by up to about half where that atom is much the lighter. Reactants and products are each at their lowest found, and apart, from runs that aren't among those timed here. Atoms count as bonded within 1.22 times the sum of their covalent radii plus 0.1 Å, and hollows of different stacking aren't told apart.", "search": "The learned potential PET-MAD began 18 scans and 40 guesses with the bonds half made, and refined the lowest, which it also tried at 24 other places. Another learned potential climbed from 32 copies of the lowest tops. DFT tried 4 of the lowest paths, and a lower one may exist. Moves between sites and conformers are taken to be faster than the step. One calculator jumped between all these structures, which is the likely cause of any warning on its trajectory's energy.", "known_errors": ["Against 15 barriers of small molecules on Ru, Rh, Ir and NiAl, derived from measurements (three are those of functionals that match molecular beams, one of them RPBE), the mean absolute error was 0.41 eV (46% of the mean size) in rev-vdW-DF2, 0.50 (55%) in r²SCAN+rVV10, 0.35 (39%) in optB88-vdW and 0.16 (18%) in RPBE. On average rev-vdW-DF2 put the 7 from the gas 0.56 eV (77%) too low, the 5 splittings on the surface 0.29 eV (31%) too low and the 3 recombinations 0.28 eV (22%) too high. In rev-vdW-DF2, 29 differences between them of over 0.2 eV (0.87 on average) were 58% off, and 86% had the right sign. So rev-vdW-DF2 missed our pass mark (0.2 eV and 25%, with differences under 50% off and 85% right in sign). RPBE met it. Trends between faces are barely tested. No measured case had a halogen, a precursor or a large ligand, or was on Mo or a silicide.", "In all 26 whole reactions that were checked against tabulated enthalpies (of metal halides, carbonyls and RuO₄), all four methods put the way from the gaseous precursor to the film too far uphill, by a mean 1.6 to 1.9 eV a molecule (47% to 57% of the mean size). Their spread doesn't show this error, and how it's shared among the steps is unknown.", "A random 162 steps were searched again on PET-MAD alone, about three times as hard and from another seed. In rev-vdW-DF2 its top was over 0.1 eV lower (about 14% of a typical barrier) in 24, and that much higher in 11. Only 10 of the lower ones were converged saddles that lead to the products, and those were at most 0.5 eV lower.", "As a test of the program alone, VASP made r²SCAN+rVV10 single points on the same structures for 1099 steps of smaller fragments without spin. Its barriers differed from our DFT code's by a mean 0.004 eV (0.6% of their mean size), and by at most 0.03."], "outcome": "The top is a saddle that was converged on DFT's forces, with a negative curvature along its mode. DFT relaxations from its two sides gave the structures before and after it. Those could stop at 0.05 eV/Å, so either may be a shelf and no true minimum.", "top_above_the_reactants_eV": {"rev-vdW-DF2": 1.55, "r²SCAN+rVV10": 1.69, "optB88-vdW": 1.6, "RPBE": 1.65, "range": "0.14 eV, 9% of their mean size (0.14 eV without RPBE)"}, "reaction_energy_eV": {"rev-vdW-DF2": -0.16, "r²SCAN+rVV10": 0.0, "optB88-vdW": -0.19, "RPBE": -0.18, "range": "0.19 eV, 143% of their mean size (0.19 eV without RPBE)", "signs": "too near zero to tell"}, "rates": {"about": "By transition-state theory, at kT/h over the highest in free energy of the top and the two sides, with no tunnelling, diffusion or count of equivalent paths. Where two fragments meet, a constant is per site, and is to be multiplied by both coverages. The adsorbate's atoms vibrate harmonically on a rigid slab, with imaginary modes and those under 50 cm⁻¹ raised to that, which understates the entropy of what is loosely bound.", "°C": [200, 300, 400], "forward": {"rev-vdW-DF2_zero_point_change_to_the_top_eV": -0.04, "rev-vdW-DF2_prefactor_over_the_top_at_300_°C_per_s": "6.2e+12", "log10_rate_constant_per_s": {"rev-vdW-DF2": [-3.4, -0.5, 1.5], "r²SCAN+rVV10": [-4.8, -1.7, 0.5], "optB88-vdW": [-3.9, -0.9, 1.2], "RPBE": [-4.4, -1.4, 0.7], "range": [1.4, 1.2, 1.0], "range_without_RPBE": [1.4, 1.2, 1.0]}}, "backward": {"rev-vdW-DF2_zero_point_change_to_the_top_eV": -0.17, "rev-vdW-DF2_prefactor_over_the_top_at_300_°C_per_s": "7.0e+11", "log10_rate_constant_per_s": {"rev-vdW-DF2": [-4.6, -1.7, 0.3], "r²SCAN+rVV10": [-4.3, -1.5, 0.5], "optB88-vdW": [-5.4, -2.3, -0.2], "RPBE": [-5.9, -2.8, -0.6], "range": [1.6, 1.3, 1.1], "range_without_RPBE": [1.1, 0.8, 0.7]}}}, "in_rev-vdW-DF2": {"apart": {"Al(CH3CH(CH2)CH3)*": "Al to 5 Al and 1 Cu", "H*": "H to 1 Al and 1 Cu", "Al*": "Al to 5 Al and 1 Cu", "CH3CH(CH3)CH3*": "no bond to the slab"}, "along_the_path": {"before": {"eV_against_the_top_on_the_structures_mesh": -1.33, "parting_Al1–C2_Å": 1.98, "forming_C2–H15_Å": 3.03, "bonded": "Al to 2 Al and 1 Cu; H to 1 Al"}, "top": {"eV_against_the_top_on_the_structures_mesh": 0.0, "parting_Al1–C2_Å": 2.19, "forming_C2–H15_Å": 1.56, "bonded": "Al to 5 Al and 1 Cu; H to 1 Al"}, "after": {"eV_against_the_top_on_the_structures_mesh": -1.68, "parting_Al1–C2_Å": 3.65, "forming_C2–H15_Å": 1.1, "bonded": "Al to 5 Al and 1 Cu"}}, "at_the_top": {"bonds_to_the_slab_Å": {"Al1–Cu(s)": [2.45], "Al1–Al(s)": [2.71, 2.74, 2.79, 2.9, 3.01], "H15–Al(s)": [1.99]}, "own_bonds_Å": {"Al1–C2": 2.19, "C2–C5": 1.53, "C5–C7": 1.53, "C5–C11": 1.53, "Al1–H15": 1.76}, "bader_charge_e": 0.08, "bader_charges_e": {"Al1": 0.91, "C2": -0.45, "C5": 0.07, "C7": 0.02, "C11": 0.03}, "work_function_eV": {"clean": 4.6, "with_it": 4.11}, "d_band_centre_of_the_bonded_atoms_when_clean_eV": -3.3, "largest_move_of_a_slab_atom_Å": 0.28, "wavenumbers_cm-1": "1301i 21 31 54 92 106 162 180 200 244 272 328 362 386 487 676 729 819 898 931 942 981 1016 1106 1161 1164 1287 1301 1331 1349 1368 1406 1431 1437 1449 1452 2789 2861 2927 2930 2989 2992 2995 2999 3004", "structure_Å": "Al1 0.00 0.00 0.75; C2 -0.26 -0.79 2.77; H3 0.47 0.00 3.01; H4 -1.19 -0.55 3.31; C5 0.30 -2.19 3.04; H6 0.60 -2.64 2.06; C7 -0.78 -3.11 3.62; H8 -1.11 -2.75 4.61; H9 -0.40 -4.14 3.74; H10 -1.67 -3.15 2.97; C11 1.55 -2.15 3.92; H12 1.96 -3.15 4.06; H13 1.31 -1.74 4.92; H14 2.33 -1.52 3.47; H15 -1.09 -1.17 1.50; Al(s) 0.22 0.16 -1.98; Al(s) -1.78 1.66 -0.61; Al(s) 1.28 -2.26 -0.77; Cu(s) 2.24 0.06 -0.23; Al(s) 1.07 2.37 -0.01; Al(s) -2.17 -1.74 -0.08"}}, "run_times": ["a search for a fragment's poses with the learned potential PET-MAD (86 atoms): 751 s on 16 vCPUs (Intel Xeon).", "a search for a step's saddles with the learned potential PET-MAD (87 atoms): 1,486 s on 16 vCPUs (AMD EPYC).", "rev-vdW-DF2 search for a saddle and its ends in our DFT code, with the learned potential PET-MAD choosing the steps, 2 runs (87 atoms): 774 to 2,056 s each on 16 vCPUs (Intel Xeon).", "rev-vdW-DF2 relaxation of a slab in our DFT code (72 atoms): 53 s on 16 vCPUs (Intel Xeon).", "rev-vdW-DF2 single point on a slab in our DFT code, with a search for lower electronic states, 3 runs (72 to 87 atoms): 18 to 295 s each on 16 vCPUs (AMD EPYC, Intel Xeon).", "r²SCAN+rVV10 single point on a slab in our DFT code, with a search for lower electronic states, 2 runs (72 to 87 atoms): 191 to 322 s each on 16 vCPUs (Intel Xeon).", "optB88-vdW single point on a slab in our DFT code, with a search for lower electronic states, 2 runs (72 to 87 atoms): 32 to 43 s each on 16 vCPUs (AMD EPYC, Intel Xeon).", "RPBE single point on a slab in our DFT code, with a search for lower electronic states, 2 runs (72 to 87 atoms): 27 to 54 s each on 16 vCPUs (AMD EPYC, Intel Xeon).", "searches for saddles and their ends with a learned potential, and not DFT (87 atoms): 21 s on one shared H100.", "rev-vdW-DF2 force constants of an adsorbate by finite differences in our DFT code, 3 runs (87 atoms): 754 to 1,640 s each on 16 vCPUs (Intel Xeon)."]}